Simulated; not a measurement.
{"formula": "MgNiSn", "space_group": "F-43m", "property": "Bader charges", "method": {"name": "r²SCAN, with Bader's analysis of the density", "program": "our DFT code", "known_error": "In our tests on over 100 crystals, our DFT code's and VASP's mean charges of an element differed by 0.01 e in the median, and by about 0.3 e at most, in perchlorates, where our DFT code's match a calculation with all the electrons."}, "notes": ["A Bader charge is not an oxidation state: in a salt it's usually smaller, and in an alloy it also counts how the atoms share the space.", "Our own script averages the atoms' charges, and gives any maximum of the density on a bond between two like atoms of a non-metal or metalloid to those atoms.", "Electrons between the atoms, as in an electride, count as an atom's unless the density has a maximum there.", "The values leave out spin–orbit coupling."], "caution": "The crystal's structure or ground state is in some doubt; see the notes after the results.", "structure": {"cell": {"a": 6.065}, "sites": [["Mg", "4a", 0, 0, 0], ["Ni", "4c", 0.25, 0.25, 0.25], ["Sn", "4b", 0.5, 0.5, 0.5]], "relaxed_in": "r²SCAN", "starting_structure": "a calculated one from the Open Quantum Materials Database"}, "values": {"mean_charges_e": {"Mg": 1.56, "Ni": -1.18, "Sn": -0.38}, "mean_basin_volumes_Å3": {"Mg": 6.3, "Ni": 21.0, "Sn": 28.5}}, "ground_state": {"method": "r²SCAN", "program": "our DFT code", "energy_above_hull_meV_per_atom": 26, "magnetic_order": "none"}, "notes_on_the_results": {"notes": ["The remaining notes are on the crystal's structure and ground state.", "The crystal lies 26 meV per atom above another structure of this formula, one from Alexandria in space group Pnma."]}, "run_times": {"this_property": ["Our DFT code, r²SCAN single point with Bader charges (3 atoms, 16×16×16 k-mesh): 7 s on 4 vCPUs (AMD EPYC)."]}}